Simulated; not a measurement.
{"formula": "Hf2Ta2Ru", "space_group": "I4/mmm", "property": "orbital make-up of the electronic states", "method": {"name": "r²SCAN, with Löwdin's projections of the states", "program": "our DFT code", "known_error": "In our tests on 61 crystals, our DFT code and VASP agreed within 0.05 eV on a centre and 1 point on a share nine times in ten, but another choice of orbitals often changes a share by 10 to 60% of itself, and typically moves a centre by 0.1 eV, or by 0.3 for an early metal's d and 0.7 for a metal's p."}, "notes": ["Our DFT code projects the states on free atoms' orbitals, made orthogonal by Löwdin's method, and our own script averages over energy, so counts and shares are approximate.", "A shell's centre is the mean energy of the middle 80% of its filled states, over all its element's atoms, and its marks are the means around their 10% and 90% points. Its count includes its share of the bonds, so a formally empty shell has one too.", "Energies are from the Fermi level, and states are counted down to −12 eV, or −17 for Hf 5d and Ta 5d. A shell may have gaps between its marks, so its centre is a mean and needn't be a level. Weight in a distant band can pull a mark far out, and the centre too.", "Densities of states are of both spins, and are converged to about 5%, except beside narrow peaks and in dips. Those at the Fermi level are averaged over about 0.1 eV, so beside a steep edge they take in its tail.", "The rest of the states lies in shells that aren't named, such as most elements' outer s, or in no orbital, as between the atoms. Most metals' empty p shells aren't projected on, so their neighbours' counts and shares take in part of that weight.", "These states are calculated without spin–orbit coupling, which would split Hf 5d and Ta 5d."], "values": {"filled_shells": {"Hf 5d": {"electrons_per_atom": 3.0, "centre_eV": -2.1, "lower_mark_eV": -4.0, "upper_mark_eV": -0.4}, "Ta 5d": {"electrons_per_atom": 4.1, "centre_eV": -1.64, "lower_mark_eV": -3.7, "upper_mark_eV": -0.3}, "Ru 4d": {"electrons_per_atom": 7.4, "centre_eV": -2.47, "lower_mark_eV": -3.9, "upper_mark_eV": -1.2}}, "states_at_the_fermi_level_per_eV_per_atom": 1.05, "mean_states_per_eV_per_atom_in_ranges_from_the_fermi_level": {"−1.5 to 0 eV": 1.15, "−0.3 to 0 eV": 0.98, "0 to 0.3 eV": 0.92, "0 to 1.5 eV": 0.58}, "shares_at_the_fermi_level_percent": {"Ta 5d": 44, "Hf 5d": 33, "Ru 4d": 7, "the rest": 16}, "states_at_the_fermi_level_per_eV_per_atom_of_its_element": {"Hf 5d": 0.87, "Ta 5d": 1.15, "Ru 4d": 0.37}}, "structure": {"cell": {"a": 3.295, "c": 16.828}, "sites": [["Hf", "4e", 0, 0, 0.4054], ["Ta", "4e", 0, 0, 0.2054], ["Ru", "2a", 0, 0, 0]], "relaxed_in": "r²SCAN", "starting_structure": "a calculated one from the Alexandria database"}, "ground_state": {"method": "r²SCAN", "program": "our DFT code", "energy_above_hull_meV_per_atom": 71, "magnetic_order": "none"}, "notes_on_the_results": {"notes": ["Within 1.5 eV of the Fermi level the density of states, per eV and atom and averaged over about 0.1 eV, is highest (1.46) at −0.65 eV. Within 1.5 eV of the Fermi level it is lowest (0.41) at +0.80 eV."]}, "run_times": {"this_property": ["Our DFT code, r²SCAN single point with density of states (5 atoms, 11×11×11 k-mesh, 20×20×20 k-mesh for the density of states): 19 s on 16 vCPUs (AMD EPYC)."]}}